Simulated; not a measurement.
{"formula": "ZrSiS", "space_group": "P4/nmm", "property": "a calculation that gave no result", "of": {"calculation": "a search for hops corrected by DFT", "settings": {"ion": "S", "by": "interstitial", "directions": 1}}, "method": {"name": "a search for hops corrected by DFT, for the crystal as relaxed in r²SCAN", "program": "UPET 0.3.1, and the DFT code"}, "structure": {"origin_choice": 2, "cell": {"a": 3.549, "c": 8.146}, "sites": [["Zr", "2c", 0.25, 0.25, 0.2684], ["Si", "2a", 0.75, 0.25, 0], ["S", "2c", 0.25, 0.25, 0.6228]], "relaxed_in": "r²SCAN", "starting_structure": "a measured one from the Crystallography Open Database"}, "ground_state": {"method": "r²SCAN", "program": "dft", "energy_above_hull_meV_per_atom": 0, "magnetic_order": "none"}, "notes_on_the_results": {"notes": ["No barrier is given for interstitial S, since DFT didn't settle the saddle in 10 steps from the learned potential's structure. The search ran in the learned potential PET-MAD, in a supercell of 48 atoms that repeats every 10.0 Å, with the crystal's lattice held. The interstitial is neutral, since the crystal is a metal. As the potential relaxes it, without DFT, the interstitial can rest in several forms. The lowest turned up only along one of the paths, and is at (0.25, 0.64, 0.07), with 3 Si at 2.25 to 2.33 Å and 2 Zr at 2.42 to 2.64 Å (1 atom of Si has moved 1.6 Å). Form A, which is 0.38 eV higher, is at (0.25, 0.25, 0.10), with 4 Si at 2.24 Å and 1 Zr at 2.41 Å (1 atom of Zr has moved 1.0 Å). Form B, which is 0.62 eV higher, is a pair of S atoms 1.97 Å apart that share one S site. Form C, which is 0.58 eV higher, is at (0.00, 0.00, 0.50), with 2 Zr at 2.44 Å and 2 S at 2.14 Å. Energies are counted from the interstitial's lowest form, and the potential's values, with the same correction for the cell's size, are in brackets. Those values, all of the potential's other figures below and the lengths of the hops come from structures that the potential relaxed and DFT didn't. The interstitial's hop calculated in r²SCAN is one from form A to form A, of 3.55 Å along a, with its saddle at 0.56 eV (0.54). DFT's steps broke off before they had settled the saddle at 0.56 eV, so that energy is only the last step's, and is no result. The potential's own energies, on structures that it relaxed and DFT didn't, give 0.54 eV. Taken as they stand, DFT's give a path in the ab plane at 0.56 eV, which includes −0.12 eV for the cell's size, from structures that the potential relaxed and DFT didn't. That figure comes from a run that broke down, so it is no result. In the supercell the potential has 0.65 eV for the saddle that limits its own easiest path, and on the same structures, with no atom moved, a second potential, PET-OMat, has 0.44 eV."]}, "run_times": {"this_calculation": ["The learned potential PET-MAD, relaxations and nudged elastic bands for an interstitial's hops, then single points of the smaller cell in PET-OMat (49 atoms, at least 18 paths, minima and saddles relaxed again with 289 atoms): 68 min on 16 vCPUs (Intel Xeon).", "The learned potential PET-MAD, finite-difference Hessian to precondition DFT's steps, 2 runs (49 atoms): 33 s each on 4 vCPUs (AMD EPYC).", "r²SCAN single point, 13 runs (49 atoms, 75 k-points): 23 s to 2.5 min each on 16 vCPUs, summing to 15 min.", "Together these used 22 vCPU-hours."]}}